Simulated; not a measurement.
{"formula": "Cd2PdPuO6", "space_group": "C2/m", "property": "effective masses", "method": {"name": "r²SCAN without spin–orbit coupling or phonons, as the bare bands' conductivity masses, averaged over each edge's carriers at 300 K", "program": "The DFT code and BoltzTraP2 26.3.1"}, "notes": ["A carrier's mass is the harmonic mean over directions.", "The distance to the next band is the least at one k-point, among the states within 0.1 eV of the edge.", "The masses are averaged over magnetic domains.", "The moments are held in their order, which a real crystal may have lost at 300 K. Another order, even of nearly the same energy, can halve or double a heavy mass.", "In reality an actinide's 5f bands are much changed by spin–orbit coupling and by correlation, which are left out, so the figures for any edge that is made of them are only a rough guide.", "The remaining notes are on the crystal's structure and ground state.", "A partly filled 5f shell has several states in r²SCAN, and a calculation can end in one that is up to 0.1 eV per atom above the lowest, with another gap and another ranking of the magnetic orders.", "r²SCAN puts the filled 5f levels of plutonium too high and the empty ones too low, so the real gap may be much wider than r²SCAN's, as it was by 1.5 to 2 eV in our tests of three dioxides.", "With spin–orbit coupling a gap in r²SCAN is usually too narrow, so it needn't be nearer the real one than the gap without.", "r²SCAN can choose the wrong magnetic order, or give one to a crystal that really has none."], "caution": "Some of these results are doubtful; see the notes after them.", "values": {"electron_mass_mₑ": 4.7, "electron_masses_by_direction_mₑ": {"along b": 3.0, "along c": 3.9, "normal to the bc plane": 22}, "electron_density_of_states_mass_mₑ": 4.7, "effective_density_of_conduction_states_at_300_K_per_cm3": 2.6e+20, "distance_to_the_next_conduction_band_of_its_spin_eV": 0.08, "hole_mass_mₑ": 3.5, "hole_masses_by_direction_mₑ": {"along b": 1.7, "at 4° from c": 4.2, "at 4° from the normal to the bc plane": 29}, "hole_density_of_states_mass_mₑ": 7.1, "effective_density_of_valence_states_at_300_K_per_cm3": 4.7e+20, "distance_to_the_next_valence_band_of_its_spin_eV": 0.03}, "structure": {"cell": {"a": 10.866, "b": 5.642, "c": 5.098, "beta": 117.09}, "sites": [["Cd", "4i", 0.2426, 0, 0.682], ["Pd", "2a", 0, 0, 0], ["Pu", "2d", 0, 0.5, 0.5], ["O", "4i", 0.329, 0, 0.1593], ["O", "8j", 0.0911, 0.2374, 0.3235]], "relaxed_in": "r²SCAN", "starting_structure": "a calculated one from the Alexandria database"}, "ground_state": {"method": "r²SCAN", "program": "dft", "energy_above_hull_meV_per_atom": 84, "magnetic_order": "antiferromagnetic"}, "notes_on_the_results": {"notes": ["The gap of these bands, 0.87 eV, is well under HSE06's, 2.02, so their edges may be other states than the real ones, or have other shapes.", "The magnetic cell is twice as large as the crystal's primitive cell. That folds the bands, so the next band can be the same one, brought from another wavevector.", "The remaining notes are on the crystal's structure and ground state.", "The ground state's moments on plutonium are the spins alone, without the orbital moments that spin–orbit coupling brings. The real moments on plutonium, and their order, may be quite different, or they may vanish."], "on_the_method": {"known_error": "We have no test on magnets or on bands as narrow as its electrons' and holes', whose masses depend strongly on the functional, and whose real carriers often hop as small polarons."}}, "run_times": {"this_property": ["r²SCAN single point with band energies, 5 runs (20 atoms, 160 k-points, spin-polarised): from 2.9 min (bands at 106 k-points) to 4.8 min (bands at 311 k-points) on 16 vCPUs (Intel Xeon), summing to 20 min.", "BoltzTraP2, band interpolation and Boltzmann transport (20 atoms, 18 bands, 509 irreducible k-points): 11 s on 4 vCPUs (AMD EPYC).", "Together these used 5.3 vCPU-hours."]}}